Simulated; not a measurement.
{"formula": "La3Ir2Ga3", "space_group": "C2/m", "property": "orbital make-up of the electronic states", "method": {"name": "r²SCAN, with Löwdin's projections of the states", "program": "our DFT code", "known_error": "In our tests on 61 crystals, our DFT code and VASP agreed within 0.05 eV on a centre and 1 point on a share nine times in ten, but another choice of orbitals often changes a share by 10 to 60% of itself, and typically moves a centre by 0.1 eV, or by 0.3 for an early metal's d and 0.7 for a metal's p."}, "notes": ["Our DFT code projects the states on free atoms' orbitals, made orthogonal by Löwdin's method, and our own script averages over energy, so counts and shares are approximate.", "A shell's centre is the mean energy of the middle 80% of its filled states, over all its element's atoms, and its marks are the means around their 10% and 90% points. Its count includes its share of the bonds, so a formally empty shell has one too.", "Energies are from the Fermi level, and states are counted down to −12 eV, or −17 for La 5d, Ga 4s and Ga 4p. A shell may have gaps between its marks, so its centre is a mean and needn't be a level. Weight in a distant band can pull a mark far out, and the centre too.", "Densities of states are of both spins, and are converged to about 5%, except beside narrow peaks and in dips. Those at the Fermi level are averaged over about 0.1 eV, so beside a steep edge they take in its tail.", "The rest of the states lies in shells that aren't named, such as most elements' outer s, or in no orbital, as between the atoms. Most metals' empty p shells aren't projected on, so their neighbours' counts and shares take in part of that weight.", "The d shell of La is wide enough to take in part of the neighbours' states, so its weight in the filled states and at the Fermi level can be too high.", "The f shell of La is empty in the free atom, so its count is mixed in from other states, and its weight in the filled states and at the Fermi level depends much on the projection.", "These states are calculated without spin–orbit coupling, which would split Ir 5d."], "values": {"filled_shells": {"La 5d": {"electrons_per_atom": 2.1, "centre_eV": -2.52, "lower_mark_eV": -5.9, "upper_mark_eV": -0.5}, "La 4f": {"electrons_per_atom": 0.2, "centre_eV": -1.8, "lower_mark_eV": -3.9, "upper_mark_eV": -0.3}, "Ir 5d": {"electrons_per_atom": 8.0, "centre_eV": -2.9, "lower_mark_eV": -4.6, "upper_mark_eV": -1.3}, "Ga 4s": {"electrons_per_atom": 1.2, "centre_eV": -6.26, "lower_mark_eV": -7.8, "upper_mark_eV": -2.9}, "Ga 4p": {"electrons_per_atom": 2.1, "centre_eV": -2.1, "lower_mark_eV": -5.1, "upper_mark_eV": -0.4}}, "states_at_the_fermi_level_per_eV_per_atom": 0.41, "mean_states_per_eV_per_atom_in_ranges_from_the_fermi_level": {"−1.5 to 0 eV": 0.68, "−0.3 to 0 eV": 0.44, "0 to 0.3 eV": 0.42, "0 to 1.5 eV": 0.69}, "shares_at_the_fermi_level_percent": {"Ga 4p": 35, "La 5d": 34, "Ir 5d": 13, "La 4f": 6, "Ga 4s": 2, "the rest": 9}, "states_at_the_fermi_level_per_eV_per_atom_of_its_element": {"La 5d": 0.38, "La 4f": 0.07, "Ir 5d": 0.22, "Ga 4s": 0.027, "Ga 4p": 0.39}}, "structure": {"cell": {"a": 16.337, "b": 4.509, "c": 5.317, "beta": 101.31}, "sites": [["La", "2a", 0, 0, 0], ["La", "4i", 0.1607, 0, 0.5727], ["Ir", "4i", 0.209, 0, 0.0969], ["Ga", "2d", 0, 0.5, 0.5], ["Ga", "4i", 0.3563, 0, 0.9411]], "relaxed_in": "r²SCAN", "starting_structure": "a calculated one from the Alexandria database"}, "ground_state": {"method": "r²SCAN", "program": "our DFT code", "energy_above_hull_meV_per_atom": 73, "magnetic_order": "none"}, "notes_on_the_results": {"notes": ["Within 1.5 eV of the Fermi level the density of states, per eV and atom and averaged over about 0.1 eV, is highest (0.96) at +1.05 eV. Within 1.5 eV of the Fermi level it is lowest (0.40) at +0.10 eV.", "The remaining notes are on the crystal's structure and ground state.", "Another structure of this formula, one from Alexandria in space group Cmcm, lies 38 meV per atom below the crystal."]}, "run_times": {"this_property": ["Our DFT code, r²SCAN single point with density of states (8 atoms, 448 k-points, 2,925-point k-mesh for the density of states): 2.1 min on 16 vCPUs (Intel Xeon)."]}}